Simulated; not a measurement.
{"formula": "MgHg2S3", "space_group": "Imm2", "property": "relaxed structure and formation energy", "method": {"name": "r²SCAN+rVV10", "program": "dft", "known_error": "On compounds with a large volume per atom in our tests, it missed measured formation enthalpies by 0.06 eV per atom and volumes by 1.7% on average. Its competing phases and elements may have used any of our builds. Put on one zero, their energies agreed within 0.13 meV per atom in nine of ten, but about one magnetic run in fifty ended in another state."}, "notes": ["A learned potential took the relaxation's first steps, and DFT finished it. No distortion of lower symmetry was looked for, except any that an order of spins or orbitals brings, so the crystal may be unstable against one.", "The values with spin–orbit coupling rest on a further run, with no atom moved. All the others leave it out.", "The hull is built from a list of measured and predicted phases of these elements, in the same method. Most of those were relaxed by a learned potential and then loosely by DFT, which in a few left the potential's cell as it was.", "A label such as S1 counts that element's sites, in the structure's order.", "The formation energy is relative to hcp Mg, solid Hg and orthorhombic S₈.", "Without spin–orbit coupling, a narrow gap in r²SCAN+rVV10 of a compound of Sb, Te, Hg or Tl can be too wide as well as too narrow."], "structure": {"cell": {"a": 4.125, "b": 12.313, "c": 5.781}, "sites": [["Mg", "2a", 0, 0, 0], ["Hg", "4d", 0, 0.3348, 0.0057], ["S", "2b", 0, 0.5, 0.2739], ["S", "4d", 0, 0.161, 0.2455]], "relaxed_in": "r²SCAN+rVV10", "before_relaxation": {"source": "a calculated one from the Alexandria database", "space_group": "Imm2", "cell": {"a": 4.184, "b": 12.483, "c": 5.869}, "sites": [["Mg", "2a", 0, 0, 0], ["Hg", "4d", 0, 0.3352, 0.0051], ["S", "2b", 0, 0.5, 0.275], ["S", "4d", 0, 0.1608, 0.2444]]}}, "values": {"formation_energy_eV_per_atom": -0.673, "energy_above_hull_meV_per_atom": 54, "cohesive_energy_eV_per_atom": 2.76, "band_gap_eV": 0.93, "gap_is_direct": true, "least_direct_gap_eV": 0.93, "density_g_per_cm3": 5.9, "volume_Å3_per_atom": 24.47, "magnetic_order": "none", "formation_energy_with_spin_orbit_eV_per_atom": -0.682, "band_gap_with_spin_orbit_eV": 0.91, "least_direct_gap_with_spin_orbit_eV": 0.91, "dimensions_of_bonding": 3, "is_polar": true, "nearest_neighbours_Å": {"Mg–S": 2.44, "Hg–S": 2.55}, "neighbours": {"Mg": "4 S at 2.44 Å [MgS₄ tetrahedron, angles 108 to 115°]", "Hg": "4 S (3 at 2.55 and 1 at 2.56 Å) [HgS₄ tetrahedron]", "S1": "2 Mg at 2.44 Å and 2 Hg at 2.56 Å", "S2": "1 Mg at 2.44 Å and 3 Hg at 2.55 Å"}, "lowest_mixture_of_other_formulas": [{"formula": "HgS", "space_group": "P3_221", "share_of_atoms": 0.667, "formation_energy_eV_per_atom": -0.242, "structure_is_from": "the Materials Project"}, {"formula": "MgS", "space_group": "Fm-3m", "share_of_atoms": 0.333, "formation_energy_eV_per_atom": -1.699, "structure_is_from": "the Materials Project"}], "energy_above_that_mixture_meV_per_atom": 54}, "notes_on_the_results": {"notes": ["Through its 4 S, Mg shares corners with 2 Mg (Mg–S–Mg 115°) and 10 Hg. Through its 4 S, Hg shares corners with 5 Mg and 7 Hg (Hg–S–Hg 105 to 108°).", "Another structure of this formula, one from Alexandria in space group Cmc2_1, lies 1 meV per atom below the crystal, which counts as a tie, and has nearly the same volume.", "No moments survive from a start with parallel spins.", "The band gap is direct, at Γ."]}, "run_times": {"relaxation_and_ground_state": ["The learned potential PET-MAD, first guess at the structure, which DFT may not use (6 atoms): 9 s on 4 vCPUs (Intel Xeon).", "r²SCAN+rVV10 single point, 4 runs (6 atoms): from 5 s (72 k-points) to 17 s (243 k-points) on 4 vCPUs, summing to 37 s.", "r²SCAN+rVV10 relaxation (6 atoms, 135 k-points, 6 steps): 10 s on 4 vCPUs (Intel Xeon 6975P-C).", "r²SCAN+rVV10 single point with band energies, 2 runs (6 atoms, 144 k-points): 7 s (bands at 4 k-points) and 34 s (bands at 162 k-points) on 4 vCPUs (Intel Xeon).", "r²SCAN+rVV10+SOC single point with band energies (6 atoms, 72 k-points, bands at 8 k-points): 17 s on 4 vCPUs (Intel Xeon 6975P-C).", "Together these used 7.6 vCPU-minutes."]}}